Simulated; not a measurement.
{"formula": "ErHg", "space_group": "Pm-3m", "property": "Bader charges", "method": {"name": "r²SCAN, with Bader's analysis of the density", "program": "our DFT code", "known_error": "In our tests on ten compounds of lanthanides with 4f in the core, our DFT code's charge on the lanthanide was 0.03 to 0.08 e higher than VASP's, and no other element's differed by more."}, "notes": ["A Bader charge is not an oxidation state: in a salt it's usually smaller, and in an alloy it also counts how the atoms share the space.", "Our own script averages the atoms' charges, and gives any maximum of the density on a bond between two like atoms of a non-metal or metalloid to those atoms.", "Electrons between the atoms, as in an electride, count as an atom's unless the density has a maximum there.", "The values leave out spin–orbit coupling.", "The remaining notes are on the crystal's structure and ground state.", "Er is calculated as trivalent, with its 4f electrons held in the core, so their moment and levels are left out. Its PAW file is pslibrary's, regenerated with an added f projector that was set by agreement with VASP.", "The ground state's values with spin–orbit coupling are our DFT code's without it, plus the changes that VASP finds in r²SCAN, since our DFT code can't add it with our PAW files that hold 4f electrons in the core."], "values": {"mean_charges_e": {"Er": 1.57, "Hg": -1.57}, "mean_basin_volumes_Å3": {"Er": 17.3, "Hg": 31.5}}, "structure": {"cell": {"a": 3.655}, "sites": [["Er", "1a", 0, 0, 0], ["Hg", "1b", 0.5, 0.5, 0.5]], "relaxed_in": "r²SCAN", "starting_structure": "a measured one from the Crystallography Open Database"}, "ground_state": {"method": "r²SCAN", "program": "our DFT code", "energy_above_hull_meV_per_atom": 0, "magnetic_order_without_4f_moments": "none"}, "run_times": {"this_property": ["Our DFT code, r²SCAN single point with Bader charges (2 atoms, 4,394 k-points): 5 s on 4 vCPUs (AMD EPYC)."]}}